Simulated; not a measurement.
{"formula": "Ba5Sb2OS", "space_group": "P4/mmm", "property": "phonon spectrum", "method": {"name": "harmonic phonons by finite displacements in r²SCAN+rVV10", "program": "Our DFT code for the forces and phonopy 4.13 for the interpolation, with our own scripts for the force constants and sums", "known_error": "In our tests of r²SCAN, 11 of 136 crystals with a measured structure had an imaginary mode, and in 7 crystals whose lowest mode was at 20i to 73i cm⁻¹, VASP's lay within 9 cm⁻¹ of it."}, "notes": ["The force constants are from frozen waves at 6 distinct wavevectors, on a superlattice that is at least 10 Å across.", "The LO–TO splitting is from Born charges and ε∞ found by perturbation theory in our DFT code with r²SCAN.", "The optical frequencies at Γ are without the shift of the longitudinal modes.", "The zone's boundary is listed only where a wave doubles the cell.", "The dispersion's lines are in the reciprocal axes of the conventional cell, and run from Γ up to the wave that doubles the primitive cell. A point with * is interpolated, which is least sure for the lowest branches, and can make a real mode imaginary. At ζ = 0 the longitudinal modes have their shift for that direction.", "A negative frequency is an imaginary one.", "The values leave out spin–orbit coupling.", "The remaining notes are on the crystal's structure and ground state.", "Without spin–orbit coupling, a narrow gap in r²SCAN+rVV10 of a compound of Sb, Te, Hg or Tl can be too wide as well as too narrow.", "With spin–orbit coupling a gap in r²SCAN+rVV10 is usually too narrow, so it needn't be nearer the real one than the gap without."], "caution": "Some of these results are doubtful; see the notes after them.", "structure": {"cell": {"a": 5.138, "c": 12.299}, "sites": [["Ba", "1a", 0, 0, 0], ["Ba", "2e", 0, 0.5, 0.5], ["Ba", "2h", 0.5, 0.5, 0.2454], ["Sb", "2g", 0, 0, 0.2904], ["O", "1d", 0.5, 0.5, 0.5], ["S", "1c", 0.5, 0.5, 0]], "relaxed_in": "r²SCAN+rVV10", "starting_structure": "a calculated one from the Alexandria database"}, "values": {"has_imaginary_modes": true, "most_imaginary_frequency_cm-1": -79, "most_imaginary_at": "Γ", "highest_frequency_cm-1": 395, "optical_frequencies_at_gamma_cm-1": [-79, -51, -51, 45, 47, 47, 51, 51, 62, 62, 84, 84, 90, 90, 92, 94, 96, 102, 102, 120, 123, 242, 242, 261], "highest_longitudinal_frequency_at_gamma_cm-1": 279, "frequencies_at_zone_boundary_cm-1": {"X": [-69, 18, 32, 46, 52, 52, 62, 62, 62, 66, 69, 84, 89, 90, 94, 95, 96, 98, 99, 103, 107, 111, 127, 150, 247, 262, 392], "R": [-64, 18, 33, 43, 49, 60, 63, 63, 65, 67, 71, 75, 84, 84, 90, 91, 96, 100, 101, 109, 109, 127, 128, 146, 244, 262, 391], "A": [-56, -56, 34, 47, 47, 59, 63, 65, 67, 67, 69, 69, 78, 94, 95, 95, 96, 98, 98, 102, 102, 121, 135, 175, 244, 395, 395], "M": [-56, -56, 28, 34, 49, 49, 63, 63, 70, 72, 72, 78, 85, 94, 95, 95, 98, 98, 99, 102, 102, 107, 123, 179, 248, 395, 395], "Z": [-51, -51, -33, 21, 21, 35, 35, 45, 52, 53, 59, 59, 60, 60, 85, 85, 90, 90, 93, 102, 102, 119, 123, 158, 242, 242, 277]}, "dispersion_cm-1": {"(ζ, 0, 0)": {"ζ = 0": [-79, -51, -24, 0, 0, 0, 45, 47, 49, 51, 51, 62, 62, 84, 90, 90, 92, 92, 94, 96, 102, 120, 123, 130, 242, 261, 279], "ζ = 1/4*": [-75, -37, 30, 33, 40, 43, 50, 55, 58, 63, 65, 66, 78, 85, 85, 88, 95, 99, 101, 106, 111, 115, 126, 134, 252, 252, 340], "ζ = 1/2": [-69, 18, 32, 46, 52, 52, 62, 62, 62, 66, 69, 84, 89, 90, 94, 95, 96, 98, 99, 103, 107, 111, 127, 150, 247, 262, 392]}, "(ζ, ζ, 0)": {"ζ = 0": [-79, -51, -24, 0, 0, 0, 45, 47, 49, 51, 51, 62, 62, 84, 90, 90, 92, 92, 94, 96, 102, 120, 123, 130, 242, 261, 279], "ζ = 1/4*": [-60, -42, 12, 42, 43, 44, 55, 59, 60, 65, 75, 84, 86, 90, 92, 93, 96, 97, 101, 102, 107, 109, 123, 149, 249, 322, 345], "ζ = 1/2": [-56, -56, 28, 34, 49, 49, 63, 63, 70, 72, 72, 78, 85, 94, 95, 95, 98, 98, 99, 102, 102, 107, 123, 179, 248, 395, 395]}, "(0, 0, ζ)": {"ζ = 0": [-51, -51, -43, 0, 0, 0, 45, 47, 47, 51, 51, 62, 62, 84, 84, 90, 90, 93, 94, 101, 102, 102, 123, 158, 242, 242, 278], "ζ = 1/4*": [-51, -51, -38, 13, 13, 27, 41, 41, 45, 55, 55, 61, 61, 76, 85, 85, 90, 90, 93, 102, 102, 113, 123, 158, 242, 242, 277], "ζ = 1/2": [-51, -51, -33, 21, 21, 35, 35, 45, 52, 53, 59, 59, 60, 60, 85, 85, 90, 90, 93, 102, 102, 119, 123, 158, 242, 242, 277]}}, "density_of_states": {"bin_width_cm-1": 20, "percent_of_modes": [1, 4, 15, 16, 23, 12, 6, 2, 1, 0, 0, 0, 4, 1, 1, 1, 1, 1, 1, 2], "percent_imaginary": 8.0}, "mean_frequency_cm-1": null, "zero_point_energy_meV_per_atom": null, "vibrational_entropy_J_per_K_mol_atoms": null, "isochoric_heat_capacity_J_per_K_mol_atoms": null}, "ground_state": {"method": "r²SCAN+rVV10", "program": "our DFT code", "energy_above_hull_meV_per_atom": 69, "magnetic_order": "none"}, "notes_on_the_results": {"notes": ["There are imaginary modes at 6 of the 6 wavevectors that were calculated. The lowest calculated mode is 79i cm⁻¹ at Γ. It has 76% of its kinetic energy on O and 23% on Ba, and moves the atoms mostly along c. O moves furthest. So the crystal would distort at 0 K, unless zero-point motion prevents it. Heat can make such a structure stable, which harmonic phonons can't show.", "The sums over the modes don't count as values, since they need every mode to be real. With every imaginary mode, which is 8.0% of all, taken as a real one of the same size, the sums over the zone give a mean frequency of 103 cm⁻¹, a zero-point energy of 19.2 meV per atom, and at 298 K an entropy of 48.0 and a heat capacity of 24.2 J/(K·mol of atoms). The lowest gap in the spectrum runs from 179 to 242 cm⁻¹."]}, "run_times": {"this_property": ["Our DFT code, r²SCAN+rVV10 single point (9 atoms, 256 k-points): 51 s on 4 vCPUs (Intel Xeon).", "Our DFT code, r²SCAN+rVV10 single point, 33 runs: from 13 s (9 atoms, 256 k-points) to 1.9 min (18 atoms, 128 k-points) on 16 vCPUs, summing to 23 min.", "Our DFT code, r²SCAN DFPT permittivity and Born charges with their ground state (9 atoms, 72 k-points, 1,350-point k-mesh for the density and further k-points of its own for the field's response): 2.6 min on 16 vCPUs (Intel Xeon).", "phonopy, phonon spectrum and thermal properties from given force constants (9 atoms): 2 s on 4 vCPUs (AMD EPYC).", "phonopy, phonon density of states from given force constants (9 atoms): 1 s on 4 vCPUs (AMD EPYC).", "phonopy, phonon dispersion from given force constants (9 atoms): 2 s on 4 vCPUs (AMD EPYC).", "Together these used 7.0 vCPU-hours."]}}